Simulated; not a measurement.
{"formula": "CrF2", "space_group": "P2_1/c", "property": "relaxed structure and ground state", "method": {"name": "r²SCANh", "program": "dft", "in_general": "The crystal is relaxed with density functional theory in a plane-wave PAW code, using r²SCANh, a hybrid of r²SCAN with a tenth of exact exchange, with spin. DFT starts from a learned potential's guess (PET-MAD or PET-OMat) where that lies near the starting structure, and from the starting structure too where the guess goes far. A few collinear magnetic orders are tried wherever a moment survives, and the relaxation keeps the starting symmetry unless such an order lowers it. All this is at 0 K, for perfectly ordered crystals, without zero-point energy, spin–orbit coupling, a Hubbard U or long-range dispersion forces. Here r²SCAN relaxes each crystal first and searches its magnetic orders. r²SCANh then relaxes it again on a coarser k-mesh, and its energy is corrected to the usual mesh by the change that r²SCAN shows between the two. That leaves an error of about 2 meV per atom in an insulator, and up to 20 in a metal. Where both functionals give a crystal no moments and a gap of over 0.15 eV, and r²SCAN shows that the coarser mesh displaces its structure, that is corrected in the same way."}, "structure": {"cell": {"a": 3.566, "b": 4.668, "c": 5.512, "beta": 122.07}, "sites": [["Cr", "2a", 0, 0, 0], ["F", "4e", 0.2458, 0.1987, 0.7959]], "relaxed_in": "r²SCANh", "starting_structure": "a measured one from the Crystallography Open Database", "before_relaxation": {"space_group": "P2_1/c", "cell": {"a": 3.505, "b": 4.718, "c": 5.561, "beta": 122.27}, "sites": [["Cr", "2a", 0, 0, 0], ["F", "4e", 0.253, 0.203, 0.797]]}}, "values": {"volume_Å3_per_atom": 12.96, "density_g_per_cm3": 3.84, "formation_energy_eV_per_atom": -2.871, "band_gap_eV": 3.15, "least_direct_gap_eV": 3.21, "magnetic_order": "antiferromagnetic", "net_spin_moment_μB_per_formula_unit": 0.0, "largest_atomic_spin_moment_μB": 3.11}, "measured": ["Measured at an unlisted temperature: a = 3.505 Å, b = 4.718 Å, c = 5.561 Å and β = 122.27° (Wyckoff, Crystal Structures, volume 1, 1963; COD 9009095). The relaxed volume is the same. In the measured cell, the relaxed fractional coordinates put every atom within 0.03 Å of its measured place."], "notes_on_the_results": {"notes": ["Relaxed CrF₂: space group P2_1/c, 6 atoms in the primitive cell, 12.96 Å³ per atom, 3.84 g/cm³", "Neighbours: Cr has 6 F (2 at 1.97, 2 at 1.99 and 2 at 2.48 Å) [CrF₆ octahedron, uneven bonds, angles 75 to 105°]. F has 3 Cr (1 at 1.97, 1 at 1.99 and 1 at 2.48 Å, the nearest two 132° apart). The shortest Cr–Cr distance is 3.57 Å.", "The strongest bonds, judged by their lengths, form a three-dimensional network, which would be layers without the Cr–F bonds of 2.48 Å or more.", "Formation energy: −2.871 eV per atom, from antiferromagnetic bcc Cr (space group Im-3m) and F₂ molecules.", "Magnetism: undecided, since r²SCANh can't rank its best parallel and opposed orders. The results here are for the one that is antiferromagnetic, with no net moment. Spins are parallel out to 3.57 Å, and opposed in half of the Cr–Cr pairs at 3.61 Å and in half at 3.91 Å. The spins form alternating (011) layers, 3.3 Å apart. The moments within atomic spheres, whose radii are about 0.4 of each atom's shortest bond and so grow with it, are Cr ±3.11, F ±0.02 μB. r²SCAN searched the magnetic orders from 11 collinear starts, and its best with opposed spins was then relaxed in r²SCANh, as were parallel spins. In r²SCANh it lies 0.6 meV per Cr below them, which is too little to rank them. The order that can't be ranked against this one has a net moment. In r²SCAN itself, the best order with opposed spins lies 1.4 meV per Cr above parallel spins.", "r²SCAN had relaxed the crystal to 13.03 Å³ per atom.", "Band gap (r²SCANh): 3.15 eV, indirect. The least direct gap is 3.21 eV. That is in the zone of the magnetic cell, which is twice as large as the crystal's primitive cell and folds its bands. On this structure r²SCAN's gap is 1.60 eV, and its least direct gap is 1.70 eV."]}, "run_times": {"this_calculation": ["r²SCAN single point, 20 runs (spin-polarised): from 5 s (6 atoms, 90 k-points, light settings) to 23 s (12 atoms, 48 k-points, light settings) on 4 vCPUs, summing to 3.3 min.", "r²SCAN single point, 2 runs (spin-polarised): 7 s (24 atoms, 24 k-points, light settings) and 13 s (12 atoms, 256 k-points) on 16 vCPUs.", "r²SCAN relaxation (6 atoms, 112 k-points, spin-polarised, 9 steps): 16 s on 4 vCPUs (AMD EPYC).", "r²SCAN relaxation, 4 runs (spin-polarised): from 4 s (6 atoms, 480 k-points, 2 steps) to 17 s (24 atoms, 128 k-points, 5 steps) on 16 vCPUs (AMD EPYC), summing to 42 s.", "r²SCANh single point, 2 runs (spin-polarised): 7 s (6 atoms, 72 k-points) and 13 s (12 atoms, 36 k-points) on 16 vCPUs (AMD EPYC).", "PBEsol+U single point, 4 runs (spin-polarised): from 4 s (6 atoms, 36 k-points) to 5 s (12 atoms, 16 k-points) on 4 vCPUs (AMD EPYC), summing to 19 s.", "PBEsol+U search for the lowest filling of the orbitals, 2 runs (spin-polarised, light settings): 6 s (12 atoms, 16 k-points) and 10 s (6 atoms, 36 k-points) on 4 vCPUs (AMD EPYC).", "r²SCANh single point, 2 runs (spin-polarised): 19 s (6 atoms, 72 k-points) and 72 s (12 atoms, 36 k-points) on 16 vCPUs (AMD EPYC).", "r²SCANh relaxation, 2 runs (spin-polarised): 65 s (12 atoms, 36 k-points, 7 steps) and 77 s (6 atoms, 72 k-points, 8 steps) on 16 vCPUs (Intel Xeon).", "r²SCAN single point with band energies, 3 runs (12 atoms, 256 k-points, spin-polarised): from 8 s (bands at 45 k-points) to 25 s (bands at 215 k-points) on 16 vCPUs (AMD EPYC), summing to 43 s.", "r²SCANh single point with band energies (12 atoms, 54 k-points, bands at 5 k-points, spin-polarised): 21 s on 16 vCPUs (AMD EPYC).", "Together these used 2.0 vCPU-hours."]}}